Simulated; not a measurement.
{"formula": "YIrH6", "space_group": "R-3m", "property": "refractive index and optical absorption", "method": {"name": "r²SCAN by independent particles, moved to HSE06's gap, without excitons, local fields, phonons or spin–orbit coupling", "program": "dft", "known_error": "In our tests on 54 crystals with direct gaps over 1.2 eV, it missed the refractive index measured below the gap by 3% on average, while Abbe numbers were about a quarter too high, and absorption near the edge was often only half the measured."}, "notes": ["If this gap lies between the filled and the empty d levels of Ir, excitations within that shell can absorb light far below it.", "The onsets share the error of HSE06's gap. In our tests on nine compounds of Pd, Pt or Ir without moments, none an oxide, fluoride or chloride, HSE06 missed the measured gap by 0.3 eV on average, either way.", "The remaining notes are on the crystal's structure and ground state.", "The gap in r²SCAN is typically 20 to 30% too narrow, by our tests.", "With spin–orbit coupling a gap in r²SCAN is usually too narrow, so it needn't be nearer the real one than the gap without."], "caution": "Some of these results are doubtful; see the notes after them.", "structure": {"cell": {"a": 4.45, "c": 11.692}, "sites": [["Y", "3a", 0, 0, 0], ["Ir", "3b", 0, 0, 0.5], ["H", "18h", 0.1563, 0.8437, 0.2452]], "relaxed_in": "r²SCAN", "starting_structure": "a calculated one, made by putting other elements into a structure from the Materials Project or the Crystallography Open Database and relaxing it with the learned potential PET-OMat"}, "values": {"refractive_index_at_long_wavelengths": 2.51, "electronic_permittivity": 6.29, "refractive_index_at_589_nm": 2.64, "refractive_index_at_589_nm_by_polarisation": {"across c": 2.61, "along c": 2.69}, "birefringence_at_long_wavelengths": 0.063, "birefringence_at_589_nm": 0.078, "abbe_number": 16, "onset_of_direct_absorption_at_1_per_μm_eV": 3.79, "onset_above_band_gap_eV": 0.93, "onset_of_direct_absorption_at_10_per_μm_eV": 3.85, "direct_absorption_at_589_nm_per_μm": 0, "efficiency_of_an_ideal_solar_cell_0.5_μm_thick_by_direct_absorption_percent": 0.2}, "ground_state": {"method": "r²SCAN", "program": "dft", "energy_above_hull_meV_per_atom": 0, "magnetic_order": "none"}, "notes_on_the_results": {"notes": ["Every transition is moved up by 0.61 eV, which makes the least direct gap 3.79 eV, as in HSE06. The band gap in HSE06 is 2.86 eV, and without phonons nothing is absorbed between the two.", "The transition across r²SCAN's least direct gap, at Γ, is allowed: its Kane energy 2|p|²/m is 6.12 eV, as a mean over polarisations (4.6 across c and 9.2 along c). Several states lie at each end, and the Kane energy is summed over those at one end.", "Up to 11 eV, the mean ε₂, smoothed by 0.1 eV, has peaks of 8.5 at 4.9 eV, 8.6 at 5.5 eV and 7.3 at 7.6 eV.", "Sunlight (AM1.5G) offers 2.7 mA/cm² above the band gap of 2.86 eV, of which a film 500 nm thick on a mirror, with no reflection at its front, absorbs 0.1 by direct transitions. With only the radiative loss of a perfect absorber with that gap, a film's efficiency would be 0.2%. With so indirect a gap a real film also absorbs with a phonon's help, as silicon does, and could be far more efficient.", "Spin–orbit coupling, which is left out, narrows the least direct gap by 0.37 eV, and may move the onsets by as much. A solar cell's efficiency could be far from this one."]}, "run_times": {"this_property": ["HSE06 single point with band energies (8 atoms, 5×5×5 k-mesh, bands at 5 k-points): 7 s on 16 vCPUs (AMD EPYC).", "r²SCAN single point with independent-particle optics (8 atoms, 320 k-points, 46 bands, k·p interpolation between the k-points): 17 s on 4 vCPUs (Intel Xeon).", "r²SCAN single point with independent-particle optics (8 atoms, 320 k-points, 1 k-point for the optics, 22 empty bands): 5 s on 4 vCPUs (Intel Xeon).", "Together these used 3.3 vCPU-minutes."]}}